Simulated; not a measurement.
{"subject": "Diffusion of one Zr adatom at a B step (with a triangular microfacet) of Zn(0001)", "series": ["Adatoms at a B step (with a triangular microfacet) of Zn(0001), in which the adatom changes", "Zr adatoms at a B step (with a triangular microfacet) of metals' close-packed faces, in which the substrate's metal changes"], "substrate": "The cell has Zn₁₀₈ and one adatom, in 7.78 × 18.63 Å at 90°, and is 25.9 Å high. It was cut from the hcp crystal (a = 2.594 Å in r²SCAN+rVV10, and r²SCAN+rVV10's c/a of 1.881), with close-packed rows along x, and its lowest 54 atoms are held. The slab is the vicinal (1 0 -1 8) face, whose straight steps have no kinks and lie only four or five rows apart. The clean slab was relaxed in each semilocal method, also from one random shake, which found nothing lower by over 0.02 eV. No other reconstruction was tried, whatever the real face does.", "method": {"r²SCAN+rVV10": "Plane-wave PAW in the DFT code, with a cutoff of 450 eV (the middle of a smooth one), 4 × 2 k-points shifted off Γ, Gaussian smearing of 0.15 eV extrapolated to zero, and a dipole correction. Spin is collinear, with a free moment. Each site and saddle is converged to 0.03 eV/Å on DFT's own forces, and each saddle's DFT curvature along its path is negative or nearly zero, unless a doubt says otherwise. Forces had an SCF tolerance of 1e-6 eV an atom, which is looser than the default. Each energy had the default, and the program's search for lower electronic states.", "PBEsol": "Converged in the same way at its own lattice constant (+0.1%), with a cutoff of 420 eV. r²SCAN+rVV10's points didn't give its barriers, so it had a search of its own, from those paths.", "RPBE": "Converged in the same way at its own lattice constant (+3.2%), with a cutoff of 420 eV. r²SCAN+rVV10's points didn't give its barriers, so it had a search of its own, from those paths.", "search": "The learned potential PET-MAD-S v1.6.0 and then PET-OMAD-S v1.0.0, corrected to this case's 25 r²SCAN+rVV10 points, proposed the structures. From 18 unlike places it found 2 sites and traced 1 path between sites. Exchange with the surface's atoms isn't covered. Every energy here is DFT's, but which sites a saddle joins, and the stability of each point in other directions, rest on that corrected potential.", "left_out": "The energies have no zero-point or thermal part, and no spin–orbit coupling. The cell is neutral, and the surface has no defects but those named."}, "known_errors": ["Against 5 measured barriers along steps, r²SCAN+rVV10's median error is 35% (0.27 eV), and against 10 measured Ehrlich–Schwoebel barriers it is 0.15 eV (120% of their mean size), with 0.68 eV the worst. PBEsol's are 39% and 136%, and RPBE's 30% and 98%. Always guessing the median measured value would err by 18% and 0.05 eV (44%), so both miss our marks. It was noticed afterwards that one measured descent probably counts from a trap at the step's brink. Counted so, r²SCAN+rVV10's median error falls to 0.10 eV (85%), which still misses. Real steps have kinks, at which descent can be easier. On flat faces, mostly of metals, r²SCAN+rVV10's barriers have a median error of 26% against 87 measurements, which misses our mark of 20%.", "Against 26 measured adsorption energies of metal atoms, nearly all on metals, r²SCAN+rVV10's median error is 26% (0.53 eV; always guessing the measured median gives 15%), and it binds too strongly in 21. That misses our mark of 10%.", "A harder search from other starts, begun on another potential, was made for 7 random cases of this sort (1 slower one had not ended, and may do worse). It changed none of 27 barriers by over 0.03 eV, and 1 more had a value in only one of the searches. Rearranged structures are only met by chance, and it met one over 0.1 eV below the usual search's lowest in none of those cases.", "In 4 random cases at steps, one more layer with a finer k-mesh and more vacuum changed barriers by a mean of 0.02 eV (4% of their mean size) and at most 0.05 eV, and adsorption energies by a mean of 0.01 eV (1% or less of their mean size) and at most 0.01 eV. It changed one case's Ehrlich–Schwoebel barriers by more, from +0.09 to -0.06 eV by a hop, and from -0.07 to -0.16 by exchange. Wider terraces weren't tried. "], "meanings": "An adsorption energy is from the clean slab and the free atom, and is negative where the atom binds. The terrace's hop runs along the step, between the first and second rows behind the edge's own. A barrier for descending counts from the lowest site at the brink, or from the terrace's if the brink has none. An Ehrlich–Schwoebel barrier is the descent's saddle less that of the terrace's hop. In an exchange the adatom takes the place of an atom of the edge, and pushes it out to the step's foot. Exchange on the terrace and along the foot isn't covered, though on some (100) faces it is the terrace's easier move.", "doubts": ["Some of these results are doubtful; see the notes after them."], "energies_eV": {"barrier for hopping on the terrace": {"PBEsol": 0.92, "RPBE": 0.854}, "adsorption energy in the rearranged structure": {"r²SCAN+rVV10": -5.486}}, "not_found": ["r²SCAN+rVV10 has no barrier for hopping on the terrace, as it didn't converge on a saddle at the top of the path.", "r²SCAN+rVV10 has no barrier for hopping along the step's foot, as its search found no stable site or no path for that.", "PBEsol has no barrier for hopping along the step's foot, as its search found no stable site or no path for that.", "RPBE has no barrier for hopping along the step's foot, as its search found no stable site or no path for that.", "r²SCAN+rVV10 has no barrier for descending by a hop, as its search found no stable site or no path for that.", "PBEsol has no barrier for descending by a hop, as its search found no stable site or no path for that.", "RPBE has no barrier for descending by a hop, as its search found no stable site or no path for that."], "rates_per_second": {"about": "At 25, 100, 250 and 400 °C, for crossing one copy of that saddle from the site that its barrier counts from, by transition-state theory with no tunnelling or recrossing. The prefactors haven't been checked against measurements, and an error of 0.1 eV in a barrier changes a rate 49-fold at 25 °C and 5.6-fold at 400 °C.", "hopping on the terrace": {"prefactor": "6.2e12, 7.8e12, 1.1e13, 1.4e13 (assumed to be kT/h, so these rates may be tenfold off or more)", "PBEsol": "1.7e-3, 2.9e0, 1.5e4, 1.8e6", "RPBE": "2.3e-2, 2.3e1, 6.5e4, 5.7e6", "fastest_over_slowest": "13, 7.8, 4.3, 3.1"}}, "sites_and_saddles_in_r²SCAN+rVV10": {"terrace site": {"nearest_neighbours_A": "1 Zn at 2.56, 2 Zn at 2.81, 2 Zn at 2.84, 2 Zn at 2.87", "distance_beyond_the_edge's_row_A": -2.32, "height_over_the_edge's_row_A": 2.07, "most_displaced_atom_of_the_slab": "Zn, by 0.86 Å", "adatom's_Bader_charge_e": 1.1, "adatom's_Hirshfeld_moment_muB": 0.0, "change_in_the_work_function_eV": -0.69, "atoms_around_the_adatom_A": "Zr 0.00 0.00 0.00; Zn 0.01 0.47 -2.52; Zn 2.58 0.14 -1.11; Zn -2.58 0.14 -1.12; Zn -1.27 2.33 -1.01; Zn 1.28 2.33 -1.00; Zn 1.27 -1.87 -1.77; Zn -1.27 -1.87 -1.77"}, "rearranged structure": {"energy_over_the_terrace_site_eV": -1.408, "nearest_neighbours_A": "1 Zn at 2.65, 1 Zn at 2.68, 2 Zn at 2.73, 2 Zn at 2.84, 2 Zn at 2.96", "distance_beyond_the_edge's_row_A": 2.36, "height_over_the_edge's_row_A": -0.13, "most_displaced_atom_of_the_slab": "Zn, by 1.51 Å, with its neighbours 3 Zn at 2.51, 1 Zn at 2.57, 1 Zn at 2.64, 1 Zn at 2.65, 1 Zr at 2.73 Å", "adatom's_Bader_charge_e": 1.29, "adatom's_Hirshfeld_moment_muB": 0.0, "change_in_the_work_function_eV": -0.16, "atoms_around_the_adatom_A": "Zr 0.00 0.00 0.00; Zn 0.00 -2.62 -0.37; Zn 0.00 1.32 -2.33; Zn 2.64 0.36 -0.62; Zn -2.64 0.36 -0.62; Zn -1.33 2.49 -0.35; Zn 1.33 2.49 -0.35; Zn -1.29 -0.94 -2.49; Zn 1.29 -0.94 -2.49; Zn 2.51 -2.20 -0.38; Zn -2.51 -2.20 -0.38"}}, "clean_surface": {"work_function_eV": {"r²SCAN+rVV10": 4.28, "PBEsol": 4.26, "RPBE": 3.95}}, "free_atom": {"moment_muB": {"r²SCAN+rVV10": 4.0, "PBEsol": 4.0, "RPBE": 2.0}, "note": "Each is that method's lowest state, while the real atom has 2 unpaired electrons (by ASE's table)."}, "notes_on_the_results": {"doubts": ["At the terrace site an atom far from the adatom has moved by 0.7 Å, so its energy probably depends on the cell's size.", "At the rearranged structure an atom far from the adatom has moved by 1.0 Å, so its energy probably depends on the cell's size."]}, "run_times": ["r²SCAN+rVV10 relaxation of a bulk metal in the DFT code (2 atoms): 10 s on 8 vCPUs (AMD EPYC).", "r²SCAN+rVV10 relaxation of a clean slab (108 atoms): 412 s on 16 vCPUs (AMD EPYC).", "search for sites and paths on the learned potential PET-MAD-S v1.6.0 (109 atoms): 250 s on 8 vCPUs (Intel Xeon).", "r²SCAN+rVV10 single points that steer the search in the DFT code, 6 runs (109 atoms): 22 to 27 s each on one H100.", "search for sites and paths on the learned potential PET-OMAD-S v1.0.0, corrected to the DFT points so far, 8 runs (109 atoms): 80 to 1,170 s each on 8 vCPUs (AMD EPYC, Intel Xeon).", "r²SCAN+rVV10 points that settle a minimum, and its search for lower states, in the DFT code, 2 runs (109 atoms): 58 to 66 s each on one H100.", "r²SCAN+rVV10 points that settle a saddle, and its search for lower states, in the DFT code, 2 runs (109 atoms): 38 to 39 s each on one H100.", "r²SCAN+rVV10 single point of a clean slab, with the search for lower states, in the DFT code (108 atoms): 334 s on 16 vCPUs (AMD EPYC).", "r²SCAN+rVV10 states of a free atom in the DFT code (1 atoms): 291 s on 8 vCPUs (AMD EPYC).", "PBEsol relaxation of a bulk metal in the DFT code (2 atoms): 8 s on 8 vCPUs (AMD EPYC).", "PBEsol relaxation of a clean slab, 2 runs (108 atoms): 30 to 215 s each on 16 vCPUs (AMD EPYC).", "PBEsol single point of a clean slab, with the search for lower states, in the DFT code (108 atoms): 244 s on 16 vCPUs (AMD EPYC).", "PBEsol states of a free atom in the DFT code (1 atoms): 100 s on 8 vCPUs (AMD EPYC).", "PBEsol points that settle a minimum, and its search for lower states, in the DFT code, 2 runs (109 atoms): 31 to 38 s each on one H100.", "PBEsol single points that steer the search in the DFT code, 3 runs (109 atoms): 14 to 17 s each on one H100.", "PBEsol points that settle a saddle, and its search for lower states, in the DFT code (109 atoms): 34 s on one H100.", "RPBE relaxation of a bulk metal in the DFT code (2 atoms): 8 s on 8 vCPUs (AMD EPYC).", "RPBE relaxation of a clean slab, 2 runs (108 atoms): 67 to 287 s each on 16 vCPUs (AMD EPYC).", "RPBE single point of a clean slab, with the search for lower states, in the DFT code (108 atoms): 259 s on 16 vCPUs (AMD EPYC).", "RPBE states of a free atom in the DFT code (1 atoms): 22 s on 8 vCPUs (AMD EPYC).", "RPBE points that settle a minimum, and its search for lower states, in the DFT code, 2 runs (109 atoms): 43 to 44 s each on one H100.", "RPBE single points that steer the search in the DFT code (109 atoms): 21 s on one H100.", "search for sites and paths on the learned potential PET-OMat-S v1.0.0, corrected to the DFT points so far, 2 runs (109 atoms): 119 to 323 s each on 8 vCPUs (AMD EPYC, Intel Xeon).", "RPBE points that settle a saddle, and its search for lower states, in the DFT code (109 atoms): 39 s on one H100."]}